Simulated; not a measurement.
{"series": "Competing phases: rutile TiO₂ with 1 Pb for Ti in 16 formula units, made neutral, in the lowest arrangement found, stress-free", "what_changes": "what makes it neutral", "about": "These values are gathered from the members' own records, and the series may have further members that aren't given here. A pair of members is compared in the methods that have both. The methods disagree on it if two put it in opposite orders, each by more than any stated margin, and it's otherwise too close to tell if one is within that margin. Signs are counted likewise. A percentage is null where the mean size is within the margin. Agreement between methods doesn't show that they're right.", "quantities": [{"quantity": "the anatase phase's energy over the rutile one's, in meV per formula unit", "methods_and_checks": ["DFT in VASP at 0 K, in small ordered cells, from structures that the learned potential PET-MAD proposed. Each functional has its own relaxations, but for HSE06, which is on the r²SCAN+rVV10 structures. Of the checks against measurements that bear on such cells, r²SCAN+rVV10 passed none and missed 1, as the members' records say. A doped cell is one arrangement in one shape of cell, either of which can decide the sign of a change. Every method here puts undoped anatase, brookite and α-PbO₂-type TiO₂ below rutile, though all three are measured to lie above it."], "members": [{"member": "1 O vacancy", "note": "The rutile cell is partly rebuilt, since its framework has 2 bonds that the ideal phase lacks. ", "r²SCAN+rVV10": -5.6, "PBEsol": -55.9, "LDA": -32.0, "HSE06": -85.0}, {"member": "2 F for O", "r²SCAN+rVV10": -70.2, "PBEsol": -121.4, "LDA": -92.3, "HSE06": -170.7}, {"member": "2 Ta for Ti", "note": "As the cell repeats, its added Ta and Pb atoms form endless rows of sites under 4.7 Å apart. ", "r²SCAN+rVV10": -3.2, "PBEsol": -63.1, "LDA": -24.3, "HSE06": -111.2}, {"member": "2 interstitial H", "r²SCAN+rVV10": -18.7, "PBEsol": -68.7, "LDA": -37.1, "HSE06": -113.1}], "agreement": {"margin": 1.5, "all methods": {"on_each_member's_sign": {"agree": 4, "disagree": 0}, "on_each_pair's_order": {"agree": 5, "disagree": 1}}, "PBEsol against r²SCAN+rVV10": {"on_each_member's_sign": {"agree": 4, "disagree": 0}, "on_each_pair's_order": {"agree": 5, "disagree": 1}, "mean_difference": -52.9, "mean_absolute_difference_as_percent_of_the_mean_size": 216.4, "mean_absolute_difference_in_changes_between_members_as_percent_of_their_mean_size": 14.3}, "LDA against r²SCAN+rVV10": {"on_each_member's_sign": {"agree": 4, "disagree": 0}, "on_each_pair's_order": {"agree": 6, "disagree": 0}, "mean_difference": -22.0, "mean_absolute_difference_as_percent_of_the_mean_size": 90.1, "mean_absolute_difference_in_changes_between_members_as_percent_of_their_mean_size": 11.7}, "HSE06 against r²SCAN+rVV10": {"on_each_member's_sign": {"agree": 4, "disagree": 0}, "on_each_pair's_order": {"agree": 5, "disagree": 1}, "mean_difference": -95.6, "mean_absolute_difference_as_percent_of_the_mean_size": 391.3, "mean_absolute_difference_in_changes_between_members_as_percent_of_their_mean_size": 42.9}}}, {"quantity": "the α-PbO₂-type phase's energy over the rutile one's, in meV per formula unit", "methods_and_checks": ["DFT in VASP at 0 K, in small ordered cells, from structures that the learned potential PET-MAD proposed. Each functional has its own relaxations, but for HSE06, which is on the r²SCAN+rVV10 structures. Of the checks against measurements that bear on such cells, r²SCAN+rVV10 passed none and missed 1, as the members' records say. A doped cell is one arrangement in one shape of cell, either of which can decide the sign of a change. Every method here puts undoped anatase, brookite and α-PbO₂-type TiO₂ below rutile, though all three are measured to lie above it."], "members": [{"member": "1 O vacancy", "note": "The rutile cell is partly rebuilt, since its framework has 2 bonds that the ideal phase lacks. The α-PbO₂-type cell is partly rebuilt, since its framework has 2 bonds that the ideal phase lacks.", "r²SCAN+rVV10": -59.8, "PBEsol": -49.1, "LDA": -61.4, "HSE06": -37.0}, {"member": "2 F for O", "note": "The α-PbO₂-type cell is partly rebuilt, since its framework has 2 bonds that the ideal phase lacks.", "r²SCAN+rVV10": -36.4, "PBEsol": -25.7, "LDA": -35.3, "HSE06": -16.9}, {"member": "2 Ta for Ti", "note": "As the cell repeats, its added Ta and Pb atoms form endless rows of sites under 4.7 Å apart. The α-PbO₂-type cell is partly rebuilt, since its framework has 3 bonds that the ideal phase lacks.", "r²SCAN+rVV10": -60.8, "PBEsol": -51.3, "LDA": -64.4, "HSE06": -40.5}], "agreement": {"margin": 1.5, "all methods": {"on_each_member's_sign": {"agree": 3, "disagree": 0}, "on_each_pair's_order": {"agree": 2, "disagree": 0, "too_close_to_tell": 1}}, "PBEsol against r²SCAN+rVV10": {"on_each_member's_sign": {"agree": 3, "disagree": 0}, "on_each_pair's_order": {"agree": 2, "disagree": 0, "too_close_to_tell": 1}, "mean_difference": 10.3, "mean_absolute_difference_as_percent_of_the_mean_size": 19.7, "mean_absolute_difference_in_changes_between_members_as_percent_of_their_mean_size": 4.9}, "LDA against r²SCAN+rVV10": {"on_each_member's_sign": {"agree": 3, "disagree": 0}, "on_each_pair's_order": {"agree": 2, "disagree": 0, "too_close_to_tell": 1}, "mean_difference": -1.37, "mean_absolute_difference_as_percent_of_the_mean_size": 4.0, "mean_absolute_difference_in_changes_between_members_as_percent_of_their_mean_size": 19.3}, "HSE06 against r²SCAN+rVV10": {"on_each_member's_sign": {"agree": 3, "disagree": 0}, "on_each_pair's_order": {"agree": 2, "disagree": 0, "too_close_to_tell": 1}, "mean_difference": 20.9, "mean_absolute_difference_as_percent_of_the_mean_size": 39.9, "mean_absolute_difference_in_changes_between_members_as_percent_of_their_mean_size": 13.5}}}]}